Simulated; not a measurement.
{"formula": "AgCO3", "space_group": "C2/c", "property": "refractive index and optical absorption", "method": {"name": "r²SCAN by independent particles, moved to HSE06's gap, without excitons, local fields, phonons or spin–orbit coupling", "program": "dft", "known_error": "We have no test on magnets, and in our tests on 54 other crystals with direct gaps over 1.2 eV, it missed the refractive index measured below the gap by 3% on average."}, "notes": ["The onsets share the error of HSE06's gap. We have no test on such magnets, and in our tests on 44 magnetic insulators of 3d metals HSE06 missed the measured gap by 0.7 eV on average.", "The remaining notes are on the crystal's structure and ground state.", "r²SCAN can choose the wrong magnetic order, or give one to a crystal that really has none."], "caution": "Some of these results are doubtful; see the notes after them.", "values": {"refractive_index_at_long_wavelengths": 2.6, "electronic_permittivity": 6.75, "refractive_index_at_589_nm": 3.74, "refractive_index_at_589_nm_by_polarisation": {"at 48° from a": 2.92, "at 14° from c": 2.48, "along b": 5.85}, "birefringence_at_long_wavelengths": 0.975, "birefringence_at_589_nm": 3.375, "abbe_number": null, "onset_of_direct_absorption_at_1_per_μm_eV": 1.88, "onset_above_band_gap_eV": 0.06, "onset_of_direct_absorption_at_10_per_μm_eV": 1.88, "direct_absorption_at_589_nm_per_μm": 66, "efficiency_of_an_ideal_solar_cell_0.5_μm_thick_by_direct_absorption_percent": 24.4}, "structure": {"cell": {"a": 8.987, "b": 4.772, "c": 6.588, "beta": 124.26}, "sites": [["Ag", "4c", 0.25, 0.25, 0], ["C", "4e", 0, 0.2414, 0.25], ["O", "4e", 0, 0.5147, 0.25], ["O", "8f", 0.133, 0.1161, 0.2703]], "relaxed_in": "r²SCAN", "starting_structure": "a calculated one from the Materials Project"}, "ground_state": {"method": "r²SCAN", "program": "dft", "energy_above_hull_meV_per_atom": 7, "magnetic_order": "antiferromagnetic", "kind_of_order_is_decided_in_this_method": false}, "notes_on_the_results": {"notes": ["Every transition is moved up by 1.26 eV, which makes the least direct gap 1.88 eV, as in HSE06. The band gap in HSE06 is 1.82 eV, and without phonons nothing is absorbed between the two.", "The transition across r²SCAN's least direct gap is weak: its Kane energy 2|p|²/m is 0.25 eV, as a mean over polarisations. No transition at that point up to 3.0 eV higher has a mean Kane energy of 1 eV. But absorption is strong just above that gap, so the transition across the least direct gap doesn't describe the edge.", "The polarisations' onsets lie close together: their spread, from where one reaches 1 per μm to where all do, is 0.01 eV.", "Up to 9 eV, the mean ε₂, smoothed by 0.1 eV, has peaks of 18 at 2.1 eV, 5.3 at 3.4 eV and 1.6 at 5.1 eV.", "Light of 589 nm lies above the direct gap, so the index there is the real part of a complex one, which we haven't tested and which can change fast with the wavelength. The mean index doesn't rise from 656 nm to 486, where it is 5.40 and 1.58, so it has no Abbe number.", "Sunlight (AM1.5G) offers 19.2 mA/cm² above the band gap of 1.82 eV, of which a film 500 nm thick on a mirror, with no reflection at its front, absorbs 17.5 by direct transitions. With only the radiative loss of a perfect absorber with that gap, a film's efficiency would be 24.4%. That is as uncertain as the absorption near the edge.", "The shift exceeds the gap that it corrects, so the strength of the absorption near the edge is uncertain. Where that absorption is strong, the index is uncertain too, even at long wavelengths. In a magnet one shift for all transitions is crude, and those within an ion's own shell, which colour many such crystals, are missing. Local fields, which are strong in a molecule or a molecular ion, would lower the index most along its bonds, and can halve the birefringence, though they hardly changed a carbonate's.", "The remaining notes are on the crystal's structure and ground state.", "The crystal's relaxation began in space group R-3c with 10 atoms in the primitive cell, and didn't keep that symmetry.", "The magnetic order is undecided, since the states that were compared may fill their orbitals differently.", "Without a U, the gap in r²SCAN of a compound with moments on an open d shell can be several times too narrow."]}, "run_times": {"this_property": ["HSE06 single point with band energies (20 atoms, 36 k-points, bands at 6 k-points, spin-polarised): 48 s on 16 vCPUs (AMD EPYC).", "r²SCAN single point with independent-particle optics (20 atoms, 150 k-points, 75-point k-mesh for the optics, 136 bands, k·p interpolation between the k-points, spin-polarised): 35 s on 16 vCPUs (AMD EPYC).", "r²SCAN single point with independent-particle optics (20 atoms, 150 k-points, 1 k-point for the optics, 26 empty bands, spin-polarised): 23 s on 16 vCPUs (AMD EPYC).", "Together these used 28 vCPU-minutes."]}}